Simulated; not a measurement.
{"formula": "KGaCl4", "space_group": "Pnna", "property": "phonon spectrum", "method": {"name": "harmonic phonons by finite displacements in r²SCAN+rVV10", "program": "The DFT code for the forces and phonopy 4.13 for the interpolation, with our own scripts for the force constants and sums", "known_error": "In our tests of r²SCAN on insulators without moments, the highest optical frequency at Γ, without any longitudinal shift, was typically 1.3% from the measured one (91 crystals) and the entropy at 298 K 1.2% (62), with nine in ten within about 6 and 4%, but one soft polar mode was 30% too low."}, "notes": ["The force constants are from frozen waves at 8 distinct wavevectors, on a superlattice that is at least 14 Å across.", "The LO–TO splitting is from Born charges and ε∞ found by perturbation theory with r²SCAN.", "The optical frequencies at Γ are without the shift of the longitudinal modes.", "The sums over the modes are given whether or not the crystal survives to each temperature, and leave out anharmonicity and thermal expansion.", "An instability between the calculated wavevectors could be missed, as could a weak one to a uniform strain.", "The Debye temperature is that of a Debye spectrum with the same mean frequency, and can lie far from the usual one, which rests on the sound waves.", "The dispersion's lines are in the reciprocal axes of the conventional cell, and run from Γ up to the wave that doubles the primitive cell. A point with * is interpolated, which is least sure for the lowest branches, and can make a real mode imaginary. At ζ = 0 the longitudinal modes have their shift for that direction.", "Wavevectors q are in the reciprocal axes of the conventional cell.", "The remaining notes are on the crystal's structure and ground state.", "The gap of a halide in r²SCAN+rVV10 is typically 25 to 35% too narrow, by our tests."], "caution": "Some of these results are doubtful; see the notes after them.", "values": {"has_imaginary_modes": null, "highest_frequency_cm-1": 397, "optical_frequencies_at_gamma_cm-1": [15, 37, 38, 47, 47, 48, 52, 58, 58, 65, 66, 67, 70, 73, 77, 78, 78, 80, 80, 81, 93, 95, 97, 97, 98, 103, 103, 105, 114, 118, 119, 123, 124, 124, 132, 132, 134, 136, 143, 145, 146, 146, 146, 154, 154, 165, 166, 168, 168, 169, 173, 176, 178, 339, 341, 341, 341, 353, 357, 358, 362, 366, 366, 369, 376, 380, 384, 385, 385], "highest_longitudinal_frequency_at_gamma_cm-1": 397, "frequencies_at_zone_boundary_cm-1": {"q = (0, 0, 1/2)": [14, 14, 25, 25, 43, 43, 46, 46, 52, 52, 56, 56, 62, 62, 67, 67, 73, 73, 79, 79, 82, 82, 82, 82, 96, 96, 105, 105, 108, 108, 111, 111, 113, 113, 115, 115, 130, 130, 135, 135, 142, 142, 144, 144, 150, 150, 154, 154, 165, 165, 168, 168, 174, 174, 180, 180, 340, 340, 341, 341, 353, 353, 365, 365, 366, 366, 378, 378, 383, 383, 388, 388], "q = (0, 1/2, 0)": [20, 20, 35, 35, 41, 41, 45, 45, 52, 52, 55, 55, 56, 56, 60, 60, 70, 70, 78, 78, 82, 82, 89, 89, 96, 96, 105, 105, 111, 111, 114, 114, 116, 116, 121, 121, 127, 127, 128, 128, 138, 138, 148, 148, 152, 152, 156, 156, 163, 163, 167, 167, 177, 177, 177, 177, 340, 340, 341, 341, 358, 358, 362, 362, 367, 367, 372, 372, 381, 381, 393, 393], "q = (1/2, 0, 0)": [28, 28, 37, 37, 44, 44, 53, 53, 54, 54, 56, 56, 58, 58, 68, 68, 70, 70, 71, 71, 78, 78, 89, 89, 93, 93, 103, 103, 105, 105, 116, 116, 124, 124, 124, 124, 130, 130, 131, 131, 140, 140, 145, 145, 151, 151, 158, 158, 159, 159, 161, 161, 171, 171, 182, 182, 340, 340, 340, 340, 359, 359, 361, 361, 371, 371, 372, 372, 380, 380, 393, 393], "q = (1/2, 0, 1/2)": [29, 29, 41, 41, 44, 44, 45, 45, 54, 54, 57, 57, 62, 62, 63, 63, 68, 68, 74, 74, 76, 76, 85, 85, 96, 96, 103, 103, 105, 105, 121, 121, 126, 126, 127, 127, 128, 128, 132, 132, 140, 140, 141, 141, 150, 150, 158, 158, 160, 160, 161, 161, 171, 171, 181, 181, 340, 340, 340, 340, 360, 360, 362, 362, 366, 366, 372, 372, 380, 380, 394, 394], "q = (1/2, 1/2, 1/2)": [36, 36, 38, 38, 42, 42, 43, 43, 50, 50, 54, 54, 58, 58, 65, 65, 74, 74, 77, 77, 84, 84, 88, 88, 97, 97, 100, 100, 106, 106, 116, 116, 121, 121, 124, 124, 126, 126, 130, 130, 142, 142, 148, 148, 152, 152, 156, 156, 158, 158, 162, 162, 173, 173, 179, 179, 339, 339, 341, 341, 358, 358, 363, 363, 364, 364, 377, 377, 381, 381, 391, 391], "q = (0, 1/2, 1/2)": [37, 37, 38, 38, 39, 39, 45, 45, 47, 47, 53, 53, 55, 55, 62, 62, 76, 76, 78, 78, 78, 78, 84, 84, 99, 99, 108, 108, 110, 110, 110, 110, 116, 116, 117, 117, 125, 125, 127, 127, 142, 142, 146, 146, 154, 154, 155, 155, 162, 162, 165, 165, 179, 179, 180, 180, 340, 340, 341, 341, 354, 354, 361, 361, 370, 370, 374, 374, 377, 377, 394, 394], "q = (1/2, 1/2, 0)": [38, 38, 38, 38, 40, 40, 40, 40, 47, 47, 47, 47, 68, 68, 68, 68, 76, 76, 76, 76, 87, 87, 87, 87, 100, 100, 100, 100, 110, 110, 110, 110, 119, 119, 119, 119, 128, 128, 128, 128, 147, 147, 147, 147, 154, 154, 154, 154, 160, 160, 160, 160, 176, 176, 176, 176, 340, 340, 340, 340, 363, 363, 363, 363, 367, 367, 367, 367, 388, 388, 388, 388]}, "dispersion_cm-1": {"(ζ, 0, 0)": {"ζ = 0": [0, 0, 0, 15, 37, 38, 47, 47, 48, 54, 58, 58, 65, 66, 67, 70, 73, 77, 78, 78, 80, 80, 84, 93, 95, 97, 97, 98, 103, 103, 105, 114, 118, 119, 123, 124, 124, 132, 132, 135, 136, 145, 146, 146, 146, 154, 154, 156, 165, 166, 168, 168, 169, 176, 178, 184, 339, 341, 341, 341, 353, 357, 358, 365, 366, 369, 376, 378, 380, 384, 385, 397], "ζ = 1/4*": [14, 23, 26, 38, 43, 44, 44, 50, 50, 54, 57, 57, 60, 62, 64, 68, 69, 71, 72, 78, 79, 81, 85, 92, 92, 93, 101, 103, 110, 111, 112, 112, 119, 120, 121, 123, 129, 129, 131, 134, 137, 142, 147, 149, 150, 151, 154, 158, 161, 163, 164, 166, 169, 174, 181, 183, 339, 340, 341, 341, 356, 358, 360, 364, 366, 369, 376, 378, 379, 381, 388, 396], "ζ = 1/2": [28, 28, 37, 37, 44, 44, 53, 53, 54, 54, 56, 56, 58, 58, 68, 68, 70, 70, 71, 71, 78, 78, 89, 89, 93, 93, 103, 103, 105, 105, 116, 116, 124, 124, 124, 124, 130, 130, 131, 131, 140, 140, 145, 145, 151, 151, 158, 158, 159, 159, 161, 161, 171, 171, 182, 182, 340, 340, 340, 340, 359, 359, 361, 361, 371, 371, 372, 372, 380, 380, 393, 393]}, "(0, ζ, 0)": {"ζ = 0": [0, 0, 0, 15, 37, 38, 47, 48, 49, 52, 58, 58, 65, 66, 67, 70, 73, 77, 78, 80, 80, 80, 81, 94, 95, 97, 97, 98, 103, 103, 105, 114, 118, 123, 124, 124, 124, 132, 132, 134, 143, 145, 145, 146, 146, 146, 154, 154, 165, 166, 168, 169, 173, 176, 178, 178, 339, 341, 341, 341, 357, 358, 361, 362, 365, 366, 369, 376, 384, 385, 385, 396], "ζ = 1/4*": [10, 19, 24, 26, 31, 42, 46, 47, 51, 52, 58, 58, 60, 62, 65, 66, 69, 72, 73, 79, 83, 83, 83, 93, 94, 96, 102, 104, 105, 106, 107, 115, 117, 120, 122, 124, 126, 129, 130, 131, 140, 141, 145, 150, 151, 151, 152, 156, 162, 166, 167, 168, 175, 176, 178, 178, 339, 341, 341, 341, 357, 358, 361, 362, 366, 367, 368, 377, 378, 384, 390, 395], "ζ = 1/2": [20, 20, 35, 35, 41, 41, 45, 45, 52, 52, 55, 55, 56, 56, 60, 60, 70, 70, 78, 78, 82, 82, 89, 89, 96, 96, 105, 105, 111, 111, 114, 114, 116, 116, 121, 121, 127, 127, 128, 128, 138, 138, 148, 148, 152, 152, 156, 156, 163, 163, 167, 167, 177, 177, 177, 177, 340, 340, 341, 341, 358, 358, 362, 362, 367, 367, 372, 372, 381, 381, 393, 393]}, "(0, 0, ζ)": {"ζ = 0": [0, 0, 0, 15, 37, 38, 47, 47, 48, 52, 58, 58, 65, 66, 67, 70, 73, 77, 78, 78, 80, 81, 82, 93, 95, 97, 98, 102, 103, 104, 105, 114, 119, 120, 123, 124, 124, 132, 132, 134, 135, 143, 145, 146, 146, 146, 154, 154, 165, 168, 168, 169, 173, 176, 178, 178, 339, 341, 341, 341, 353, 357, 358, 362, 366, 369, 376, 380, 384, 385, 385, 390], "ζ = 1/4*": [9, 13, 16, 29, 33, 41, 44, 45, 53, 53, 55, 61, 63, 64, 66, 72, 73, 74, 75, 79, 81, 82, 83, 89, 95, 97, 102, 103, 104, 106, 107, 113, 116, 116, 120, 120, 127, 133, 133, 135, 138, 143, 144, 145, 147, 151, 153, 154, 164, 168, 168, 170, 171, 177, 178, 179, 340, 341, 341, 342, 352, 355, 360, 365, 366, 368, 375, 380, 383, 385, 386, 389], "ζ = 1/2": [14, 14, 25, 25, 43, 43, 46, 46, 52, 52, 56, 56, 62, 62, 67, 67, 73, 73, 79, 79, 82, 82, 82, 82, 96, 96, 105, 105, 108, 108, 111, 111, 113, 113, 115, 115, 130, 130, 135, 135, 142, 142, 144, 144, 150, 150, 154, 154, 165, 165, 168, 168, 174, 174, 180, 180, 340, 340, 341, 341, 353, 353, 365, 365, 366, 366, 378, 378, 383, 383, 388, 388]}}, "density_of_states": {"bin_width_cm-1": 20, "percent_of_modes": [1, 6, 11, 11, 8, 10, 9, 11, 9, 1, 0, 0, 0, 0, 0, 0, 2, 6, 9, 5]}, "mean_frequency_cm-1": 161, "mean_frequency_by_element_cm-1": {"K": 108, "Ga": 196, "Cl": 166}, "debye_temperature_of_the_mean_frequency_K": 309, "widest_gap_cm-1": 155, "branch_groups": [{"branches": 56, "range_cm-1": [0, 184], "kinetic_energy_percent": {"Cl": 65, "K": 21, "Ga": 13}}, {"branches": 4, "range_cm-1": [339, 342], "kinetic_energy_percent": {"Cl": 100}}, {"branches": 12, "range_cm-1": [352, 397], "kinetic_energy_percent": {"Cl": 62, "Ga": 38}}], "zero_point_energy_meV_per_atom": 30.0, "vibrational_free_energy_meV_per_atom": {"50 K": 29, "100 K": 23, "200 K": -2, "298 K": -37, "600 K": -187, "1000 K": -444}, "vibrational_entropy_J_per_K_mol_atoms": {"50 K": 6.8, "100 K": 16.2, "200 K": 29.6, "298 K": 38.6, "600 K": 55.4, "1000 K": 68.0}, "isochoric_heat_capacity_J_per_K_mol_atoms": {"50 K": 10.2, "100 K": 16.7, "200 K": 21.6, "298 K": 23.2, "600 K": 24.5, "1000 K": 24.8}, "isochoric_specific_heat_at_298_K_J_per_g_K": 0.556, "mean_on_site_force_constant_N_per_m": {"K": 30, "Ga": 242, "Cl": 86}, "rms_displacement_along_one_axis_at_298_K_Å": null, "rms_displacement_along_one_axis_at_0_K_Å": null, "rms_displacement_by_axis_at_298_K_Å": null}, "structure": {"cell": {"a": 7.262, "b": 9.621, "c": 9.531}, "sites": [["K", "4d", 0.1804, 0.25, 0.25], ["Ga", "4c", 0.25, 0, 0.6832], ["Cl", "8e", 0.0121, 0.0454, 0.8164], ["Cl", "8e", 0.1663, 0.6768, 0.9459]], "relaxed_in": "r²SCAN+rVV10", "starting_structure": "a measured one from the Crystallography Open Database"}, "ground_state": {"method": "r²SCAN+rVV10", "program": "dft", "energy_above_hull_meV_per_atom": 0, "magnetic_order": "none"}, "notes_on_the_results": {"notes": ["The zone's boundary is listed only where a wave doubles the cell. The softest mode there has 59% of its kinetic energy on Cl, 27% on Ga and 14% on K, and moves the atoms mostly along b. Cl moves furthest.", "A mode at Γ or on the zone's boundary is too soft, beside the calculation's noise, to be sure of its frequency or that it's real, so the displacements are unsettled and may be far off, and the sums at 50 to 200 K are less sure than the rest.", "The remaining notes are on the crystal's structure and ground state.", "Its volume ends 5% smaller than in the measured structure from which it began, which is beyond the usual error.", "The crystal's relaxation began in space group P2_1/c with 24 atoms in the primitive cell, and ended within 0.03 Å of the higher symmetry of space group Pnna."]}, "run_times": {"this_property": ["r²SCAN+rVV10 single point (24 atoms, 16 k-points): 26 s on 4 vCPUs (AMD EPYC).", "r²SCAN+rVV10 single point, 86 runs: from 10 s (24 atoms, 16 k-points) to 24 s (48 atoms, 2×2×2 k-mesh) on 16 vCPUs (AMD EPYC), summing to 25 min.", "r²SCAN DFPT permittivity and Born charges with their ground state (24 atoms, 16 k-points, further k-points of its own for the field's response): 32 s on 16 vCPUs (AMD EPYC).", "phonopy, phonon spectrum and thermal properties from given force constants (24 atoms): 4 s on 4 vCPUs (AMD EPYC).", "phonopy, phonon density of states from given force constants (24 atoms): 2 s on 4 vCPUs (AMD EPYC).", "phonopy, phonon dispersion from given force constants (24 atoms): 2 s on 4 vCPUs (AMD EPYC).", "Together these used 6.8 vCPU-hours."]}}